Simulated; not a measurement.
{"formula": "Au3GeSb", "space_group": "C2/m", "property": "optical response and colour of a metal", "method": {"name": "r²SCAN", "program": "dft", "known_error": "In our tests on 21 metals, its reflectance near 633 nm missed the measured one by 4 percentage points in the median, but by 19 to 28 in copper, TiN and AuAl₂, and in an earlier test by 38 in VN."}, "notes": ["The spectrum is that of independent particles, without local fields or spin–orbit coupling. The free electrons' damping isn't calculated, but taken as 0.1 eV. The transitions between bands are smeared by 0.1 eV, and their lifetimes, which would smooth peaks and dips, are left out.", "A reflectance is a flat surface's at normal incidence, and the colour is that of its mirror reflection in daylight. They and ε are means over polarisations. The film is free-standing and has that mean ε, and the sunlight is AM1.5G. The sphere is far smaller than the wavelength, and a value for a range is a mean over photon energy.", "r²SCAN puts the filled d bands of Au too high, so any transitions from them begin too low, in a true metal by some tenths of an eV.", "The lowest plasmon is taken as the first energy at which ε₁ rises through zero with an ε₂ under 2, or under 5 if that zero is sharp. The strongest peak of energy loss can lie far higher. Over 8 eV ε₁ often grazes zero, so the plasmon can be many eV wide, and another zero could have counted. Its energy hasn't been tested against measurement."], "structure": {"cell": {"a": 13.22, "b": 4.457, "c": 7.631, "beta": 105.92}, "sites": [["Au", "4i", 0.0885, 0, 0.1491], ["Au", "4i", 0.1866, 0, 0.5234], ["Au", "4i", 0.3849, 0, 0.0632], ["Ge", "4i", 0.1931, 0, 0.8576], ["Sb", "4i", 0.4322, 0, 0.6294]], "relaxed_in": "r²SCAN", "starting_structure": "a calculated one from the Alexandria database"}, "values": {"unscreened_plasma_energy_of_free_electrons_eV": 4.45, "least_unscreened_plasma_energy_over_polarisations_eV": 3.5, "polarisation_of_plasmon_and_onset": "in the direction in which the crystal conducts best", "lowest_plasmon_eV": 11.99, "interband_onset_eV": null, "reflectance_percent": {"450 nm": 62, "550 nm": 65, "633 nm": 66, "650 nm": 66}, "permittivity_at_633_nm": {"ε1": -9.9, "ε2": 29}, "interband_ε2": {"0.5 eV": 80, "0.75 eV": 51, "1 eV": 38, "1.25 eV": 38, "1.5 eV": 34, "2 eV": 28, "3 eV": 12, "5 eV": 5.8}, "plasmonic_quality_−ε1/ε2_at_633_nm": 0.34, "colour_CIELAB": {"L*": 85, "a*": 0, "b*": 3, "C*": 3}, "sunlight_absorbed_by_an_opaque_piece_percent": 34, "daylight_through_a_10_nm_film_percent": 18, "width_of_hyperbolic_range_eV": 0.0, "absorption_of_a_small_sphere_in_water_um2_per_um3": {"400 to 700 nm": 14, "700 to 1350 nm": 3.9}, "mean_interband_ε2_from_800_to_2500_nm": 45}, "ground_state": {"method": "r²SCAN", "program": "dft", "energy_above_hull_meV_per_atom": 87, "magnetic_order": "none"}, "notes_on_the_results": {"notes": ["The free electrons' plasma energy is 4.45 eV (5.3 along b, 4.4 nearly perpendicular to the ab plane and 3.5 at 4° from a). The plasmon is given for light polarised in the direction in which the crystal conducts best. With the transitions between bands, the lowest plasmon lies at 11.99 eV, where that polarisation's ε₁ rises through zero and ε₂, with the free electrons' part, is 1.3.", "For light polarised in the direction in which the crystal conducts best, the ε₂ of the transitions between bands is already over 1 at 0.3 eV, the lowest energy that is looked at, so no onset is given. A clear window, in which it stays under 1 just above the plasmon, is looked for only where the plasmon lies under 5 eV.", "At 633 nm, depending on the polarisation, the reflectance runs from 64 to 69%, a contrast of 5 points.", "The absorption of a small sphere of it in water has no strong, clear peak between 0.5 and 5 eV, but rises to 90 μm² per μm³ by 5 eV. The sphere's plasmon needs ε₁ near −3.5 and a small ε₂.", "From 0.89 eV to 1.83 eV, ε₁ is negative for one polarisation and positive for another. But to count as hyperbolic it has to be larger in size than ε₂ in both, and no such range is 0.05 eV wide. Within that stretch it comes nearest at 1.60 eV, where ε is −9.6 + 31i at 4° from b and 6.1 + 34i at 45° from c.", "The remaining notes are on the crystal's structure and ground state.", "The crystal's relaxation began in space group P-1 with 10 atoms in the primitive cell, and ended within 0.03 Å of the higher symmetry of space group C2/m."]}, "run_times": {"this_property": ["r²SCAN single point with independent-particle optics (10 atoms, 288 k-points, 144-point k-mesh for the optics, 150 bands, k·p interpolation between the k-points): 82 s on 16 vCPUs (AMD EPYC)."]}}